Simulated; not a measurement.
{"property": "charge levels of a point defect", "host": "silicon", "formula": "Si", "space_group": "Fd-3m", "defect": "Ga on a site of Si", "symbol": "Ga_Si", "method": "The defects' values and the gaps are calculated by DFT, and not measured. The main ones are the hybrid HSE06's, with r²SCAN's beside them where those were obtained. The program is the DFT code, a plane-wave PAW code, at 420 eV, with one mean-value k-point in each supercell. In every functional the cell is held at r²SCAN's lattice, and the host's sites and the distances between them are r²SCAN's. At each charge r²SCAN relaxed many starts in the small cell (sites, bonds made or broken, spins and random moves), and the best of those in the main cell. HSE06 then relaxed the best few at the charges that might be stable, with further starts where a carrier might settle on one atom. In the main cell the lowest states' energies add r²SCAN's change from that k-point to a 2×2×2 mesh. Charged cells have Kumagai and Oba's correction (Phys. Rev. B 89, 195205), by our own code, with the static permittivity. Band edges are the perfect crystal's in the same functional, a hybrid's from a coarse mesh plus r²SCAN's change to a fine one, and they aren't shifted to the measured gap. As a check of the size, r²SCAN's lowest structures were relaxed again in the large cell. There is no spin–orbit coupling, dispersion term or vibrational energy. Each run's spin is collinear and fixed. Open shells with no net spin were tried only on dangling bonds in a covalent crystal, or where some moments had turned over by themselves. Holes on separate anions were mostly tried only with parallel spins, so their net spin is undecided.", "known_error": "Against 60 measured levels of pairs, most of them in Si and none a deep one in an oxide, this method's HSE06 missed by 0.09 eV on average and by at most 0.42, so close levels or spins may be in the wrong order, and 14 of the 60 came out metastable or at or beyond a band's edge. Against 18 measured binding energies HSE06 missed by 0.21 eV on average and by at most 0.74, nearly always binding too strongly. Other functionals' values weren't checked against measurements. Levels in wide-gap oxides and nitrides are probably less sure, since they move with the share of exact exchange. The large cell moved about 95% of r²SCAN's levels and bindings by 0.09 eV or less, though it tends to move a layered host's further. Searching 61 defects again, with three times the random moves, found a lower state in HSE06 for 5 of them, by 0.2 to 0.5 eV, and at 7 of 183 stable charges.", "definitions": "Each charge has the lowest sites, shape and spin that were found for it, so a level may join states on unlike sites. Levels are thermodynamic. Stable charges, structures and unlabelled values are HSE06's. A level at or just beyond an edge is of a localised state, and may lie inside the real gap, above all where HSE06's is too narrow. Another functional's values are for the same charges, from its own valence band, and may lie outside its own gap. They're left out where no such state was obtained in it, or its lowest isn't counted. A state isn't counted if a carrier has over 30% of its weight spread on the far half of the atoms, so shallow, hydrogen-like levels are missing, and such a donor or acceptor shows as charged across the gap. Nor is one in which the host breaks down at an extreme charge, by joining its anions with more holes than the parts bring or by further atoms leaving their sites, though most that have a milder charge's shape do count, as do most pairs with v_O at +2. Such states weren't searched in full. A state's energy is its cell's less the perfect cell's, with its electrons exchanged at the valence band's top and no reservoir for its atoms. Its nearest atoms are in Å from its middle. An atom's moment is the spin in its share of the cell, which can be a neighbour's dangling bond's. A small v is a vacancy.", "notes_with_values_in_HSE06_unless_they_name_another_method": [], "band_gap_eV": {"HSE06": 1.14, "r2SCAN": 0.77}, "stable_charges_in_HSE06": [-1], "charge_transition_levels": [], "states": [{"method": "HSE06, with r²SCAN's change to the finer mesh in its energy", "charge": -1, "stable_for_fermi_levels_eV": [0.0, 1.14], "net_spin_μB": 0, "structure": "One Ga lies on a 4-fold site of Si, with 4 Si at 2.38 to 2.39 Å.", "energy_eV": {"HSE06": -3146.012}, "of_which_Kumagai_Oba_correction_eV": 0.096, "nearest_atoms": ["Ga 0.00 0.00 0.00", "Si 1.38 -1.38 -1.38", "Si 1.38 1.38 1.38", "Si -1.38 1.38 -1.38", "Si -1.38 -1.38 1.38"]}], "search": {"charges_tried": [-3, -2, -1, 0, 1], "r2SCAN_relaxations_in_the_small_cell": 148, "r2SCAN_relaxations_in_the_main_cell": 5, "HSE06_relaxations": 1}, "host_crystal": {"lattice": "relaxed in r²SCAN", "primitive_cell_Å": ["0.0000 2.7221 -2.7221", "-2.7221 -2.7221 0.0000", "0.0000 2.7221 2.7221"], "atoms_Å": ["Si -2.0415 0.6805 -2.0416", "Si -0.6805 2.0416 2.0416"], "static_permittivity_in_r2SCAN_xx_yy_zz": [11.7, 11.7, 11.7], "supercells": {"small": {"atoms": 64, "nearest_image_Å": 10.9}, "main": {"atoms": 216, "nearest_image_Å": 16.3, "matrix": [[-3, -6, -3], [-3, 0, 3], [-3, 0, -3]], "k_point": [0.23, -0.23, -0.25]}, "large": {"atoms": 512, "nearest_image_Å": 21.8}}}, "run_times": ["search of many r²SCAN relaxations, four at a time, in the small cell, 5 runs (64 atoms): 188 to 520 s each on 16 vCPUs (AMD EPYC).", "r²SCAN relaxation, in the main cell, 6 runs: 70 to 194 s each on 8 vCPUs (AMD EPYC).", "HSE06 band edges, in the primitive cell (2 atoms): 7 s on 32 vCPUs (AMD EPYC).", "r²SCAN band edges, in the primitive cell, 2 runs (2 atoms): 6 to 14 s each on 32 vCPUs (AMD EPYC).", "HSE06 relaxation, in the main cell, 2 runs: 7 to 8 s each on one H100.", "r²SCAN single point, in the main cell on 2×2×2 k-points, 3 runs: 87 to 119 s each on 16 vCPUs (AMD EPYC).", "r²SCAN single point, in the main cell: 79 s on 8 vCPUs (AMD EPYC).", "r²SCAN relaxation, in the large cell: 113 s on 32 vCPUs (AMD EPYC).", "r²SCAN relaxation, in the large cell: 9 s on one H100."]}